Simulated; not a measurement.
{"reaction": "[La(C₆H₆O₇)(H₂O)₇]⁺ ⇌ [La(C₆H₅O₇)(H₂O)₆] + H₂O + H⁺", "what": "Loss of a proton from La(III) with 1 × citrate, at a net charge of +1", "ligand": {"name": "citrate", "as_a_neutral_molecule": "C₆H₈O₇", "SMILES_without_its_movable_protons,_and_with_its_donors_numbered": "[O-:1]C(CC([O-:4])=[O:5])(CC([O-:6])=[O:7])C([O-:2])=[O:3]"}, "about": "An equilibrium in water at 25 °C and infinite dilution, of the sort that decides what wet etches, cleans and polishes dissolve and keep in solution. A complex here has one central atom, and is given in its lowest form found, with whatever number of bound waters that has. Ions and ligands are crossed to fill series, so many of these species would really precipitate, polymerise or react further, or form too slowly to be seen, and none of that is considered.", "series": ["Loss of a proton from M(III) with 1 × citrate, at a net charge of +1", "Loss of a proton from La(III) with 1 × L, at a net charge of +1", "Loss of a proton from La(III) with n × citrate, at a net charge of +4 − 3n", "Loss of a proton from La(III) with 1 × citrate, at a net charge of q"], "method": {"solvent": "There are two models of the water, both inside a continuum. The fuller one gives each solute 12 explicit outer waters, beyond any that are bound to its centre. The other has no outer waters. The continuum has no hydrogen bonds, and hydrates small or highly charged ions too weakly, so without outer waters a reaction that neutralises charge is often too favourable by many powers of ten.", "structures": "The learned potential OrbMol-v2, with a cheap continuum and corrections from DFT, searched the number of bound waters, the donors, the protons' places, the shape and the conformation. The lowest forms were then relaxed in B3LYP-D4 by PySCF, in C-PCM water with SMD's radii, with def2-SVP on H to F, def2-TZVP on heavier atoms (less the main groups' f functions), and diffuse functions on N, chalcogens and halogens. They were ranked by their free energy in ωB97M-V, the main method, less 8 kJ/mol for each bound water, which is our estimate of its gain from outer waters. The lowest was given outer waters, as were any close second and any likely form with one or two more bound waters, which may last only among outer ones. The lowest of those was then taken, by that method and the potential's vibrations, or by DFT's own where those were in doubt. It's used in every method. The model with no outer waters uses the form from which that cluster was begun, which needn't be its own lowest. Except under its clusters, a species is described below as it is with no outer waters.", "outer_waters": "The learned potential searched about 250 arrangements of the outer waters on that form, and B3LYP-D4 relaxed the whole of the likeliest cluster in which the solute keeps its protons and ligands. Its vibrations are from one-sided differences of DFT's forces, less the potential's estimate of their anharmonic error. A solute X has the chemical potential of X(H₂O)₁₂, less that of (H₂O)₁₂ at a twelfth of the liquid's concentration. One minimum so stands for the liquid's many arrangements. Bound waters may come off as it relaxes, which leaves more than 12 outer ones, and those further ones are subtracted at water's own chemical potential. The solute's conformation isn't searched again among the waters, so it may keep an inner hydrogen bond that they would really open. A free ligand, or an ion with only water's ligands, usually has the mean of two or three independent searches. Any CCSD(T) value with outer waters is ωB97M-V's, plus what CCSD(T) changes in the reaction without them, in which each proton is for this counted as H₃O⁺ less H₂O. There is none if a species has another form among the waters.", "free_energies": "All methods share the terms for nuclear motion: a rigid rotor with B3LYP-D4's unscaled harmonic vibrations, from differences of its forces, with Grimme's free-rotor entropy for modes under about 100 cm⁻¹. Small imaginary wavenumbers, which waters' nearly free turns often give, count as real. The terms include the spin's multiplicity and the symmetry number, which for a complex and its clusters is that of its donors on the nearest ideal polyhedron, halved if it's chiral and its ligand isn't. A linear complex has the whole molecule's, if that is larger. Other forms, conformers and orbital degeneracy aren't counted. Solutes are at 1 mol/L, and water is the pure liquid.", "stand_ins": "So it searched again, with a closed-shell element standing in for the centre, for the forms and outer waters of [La(C₆H₆O₇)(H₂O)₇]⁺, and for the forms and outer waters of [La(C₆H₅O₇)(H₂O)₆]. DFT relaxed both results with the real element, and the second was taken if it was clearly lower or a new form.", "energies": "Final energies are single points by PySCF, in the def2-TZVPD basis with density fitting, in SMD's continuum of water at 25 °C, with SMD18's radii for Br and I and at least 2 Å for each metal. Elements past Kr have def2's scalar-relativistic core potentials, and there is no other relativity, no spin–orbit coupling and no counterpoise correction. The second continuum is C-PCM, with 1.2 times the van der Waals radii (1.32 Å for H, and at least 2.4 Å for metals) and no surface tensions. The values in a vacuum are on the same structures. There most ions with two or more negative charges don't bind their last electrons, which only the basis holds in.", "water": "With outer waters, a water molecule's chemical potential is the step from (H₂O)₁₂ to (H₂O)₁₃, by the means of about 16 searches of each. Without them, it's that of one molecule in the continuum, at 55.34 mol/L.", "protons": "With outer waters, the proton's chemical potential is calculated, as the step from (H₂O)₁₂ to H⁺(H₂O)₁₂. Without them it isn't calculated: its hydration free energy is −1112.5 kJ/mol, which Tissandier and colleagues derived from measurements (as given by Kelly, Cramer and Truhlar, J. Phys. Chem. B 111, 408).", "properties": "Charges, spins and Wiberg's bond orders are of ωB97M-V's orbitals in SMD, in intrinsic atomic orbitals that are built on the free atoms' Hartree–Fock orbitals. The frontier levels are that calculation's too, where the lowest empty one is often a diffuse state, and the dipole is about the centre of mass.", "tests": "Of 464 species that were searched again with twice the starts, 13 came out over 14 kJ/mol lower with outer waters, which is 2.5 powers of ten in a constant, and 13 as much higher. The largest fall was 25 kJ/mol. Of 925 searches of outer waters on ions that had several, 1 ended over 25 kJ/mol above their middle one, or the lower of two. Such a stray is left out, but wouldn't be noticed in a complex with a ligand, which nearly always has only one. In 189 reactions with no outer waters, ωB97M-V/def2-QZVPPD was 2.9 kJ/mol from the main method on average (4.2% of their free energies' mean size). In 189 reactions with no outer waters, ωB97M-V by Psi4 was 0.9 kJ/mol from the main method on average (1.3% of their free energies' mean size).", "runs": "The runs below include those on rival forms, whose warnings needn't apply to the forms that are used."}, "results": [{"model": "with 12 outer waters", "equation": "[La(C₆H₆O₇)(H₂O)₇]⁺ ⇌ [La(C₆H₅O₇)(H₂O)₆] + H₂O + H⁺", "known_error": "Against 183 pKa values of complexes and oxoacids that were measured, or follow from measured constants, ωB97M-V's values with 12 outer waters were 1.6 powers of ten off on average (26% of their mean size), with a mean error of −0.3. The other methods' average misses were: PBE0-D3(BJ) 2.2, r²SCAN-D4 2.6, CCSD(T) 2.1 (on 81). Between like-charged cases that differ only in the ion or the ligand, the 1548 changes were off by 55% of their measured mean size, and 90% of the 1221 of a power of ten or more had the right sign. Within one oxidation state, the 563 changes were off by 80% of their measured mean size, and 85% of the 362 of a power of ten or more had the right sign. The check of ωB97M-V, whose marks were 2 powers of ten, 50% and 85%, was missed. For the 50 with this case's charges, the mean error was −0.1, with a standard deviation of 2.5. For the 13 with this ligand, the mean error was −0.9, with a standard deviation of 1.4. Too few have this ion to give an error for those.", "scatter": "Independent searches of one solute's outer waters scatter by about 6 kJ/mol, which here is a standard deviation of about 1.4 in the value.", "pKa": {"ωB97M-V": -0.3, "PBE0-D3(BJ)": -0.7, "r²SCAN-D4": -1.7}, "agreement": "The 3 methods agree in sign, and span 1.4. They share the structures and the model of the water, whose errors aren't in that spread."}, {"model": "with no outer waters", "equation": "[La(C₆H₆O₇)(H₂O)₇]⁺ ⇌ [La(C₆H₅O₇)(H₂O)₆] + H₂O + H⁺", "known_error": "Against 184 pKa values of complexes and oxoacids that were measured, or follow from measured constants, ωB97M-V's values with no outer waters were 3.7 powers of ten off on average (61% of their mean size), with a mean error of −1.6. The other methods' average misses were: PBE0-D3(BJ) 3.7, r²SCAN-D4 3.6, LC-ωPBE-D3(BJ) 3.8, CCSD(T) 4.3 (on 98). Between like-charged cases that differ only in the ion or the ligand, the 1583 changes were off by 91% of their measured mean size, and 87% of the 1256 of a power of ten or more had the right sign. Within one oxidation state, the 564 changes were off by 118% of their measured mean size, and 85% of the 363 of a power of ten or more had the right sign. The check of ωB97M-V, whose marks were 2 powers of ten, 50% and 85%, was missed. For the 50 with this case's charges, the mean error was −2.6, with a standard deviation of 3.1. For the 13 with this ligand, the mean error was −1.4, with a standard deviation of 2.1. Too few have this ion to give an error for those.", "pKa": {"ωB97M-V": 0.5, "PBE0-D3(BJ)": 3.8, "r²SCAN-D4": 2.5, "LC-ωPBE-D3(BJ)": 3.2}, "agreement": "The 4 methods agree in sign, and span 3.3. They share the structures and the model of the water, whose errors aren't in that spread.", "in_another_continuum": {"ωB97M-V in C-PCM": -2.6}}], "free_energy's_parts_kJ_per_mol": {"ωB97M-V energy in a vacuum": 1006.7, "ωB97M-V SMD solvation": 188.8, "the protons' cited hydration": -1112.5, "B3LYP-D4 nuclear motion, with spin and symmetry": -80.2, "total with no outer waters": 2.7, "ωB97M-V change to the model with outer waters": -4.4, "total with 12 outer waters": -1.7}, "species": [{"species": "[La(C₆H₆O₇)(H₂O)₇]⁺", "spin": "singlet", "coordination_number": 9, "shape": "capped square antiprismatic", "bonds_to_the_centre": [{"donor": "carboxyl O (like atom 2) of C₆H₆O₇", "B3LYP-D4_lengths_Å": [2.525], "ωB97M-V_bond_orders": [0.33]}, {"donor": "carboxyl O (like atom 4) of C₆H₆O₇", "B3LYP-D4_lengths_Å": [2.578], "ωB97M-V_bond_orders": [0.31]}, {"donor": "H₂O", "B3LYP-D4_lengths_Å": [2.654, 2.654, 2.658, 2.66, 2.679, 2.726, 2.796], "ωB97M-V_bond_orders": [0.25, 0.24, 0.25, 0.24, 0.24, 0.21, 0.18]}], "ωB97M-V_charges_e": {"La": 1.67, "C₆H₆O₇": -1.51, "H₂O, on average": 0.12}, "the_ligands'_movable_protons_are_on": {"alcohol O": 1, "carboxyl O (like atom 4)": 1}, "most_positive_proton": {"on": "O", "ωB97M-V_charge_e": 0.428, "B3LYP-D4_bond_length_Å": 0.97}, "ωB97M-V_levels_eV": {"highest filled": -9.863, "lowest empty": 0.329}, "ωB97M-V_dipole_D": 31.64, "ωB97M-V_SMD_solvation_energy_kJ_per_mol": -598.0, "B3LYP-D4_zero_point_energy_kJ_per_mol": 783.0, "symmetry_number": 0.5, "searched": {"relaxations by the learned potential": 560, "constitutions ranked by DFT": 64, "forms that DFT began to relax": 18}, "other_forms": [{"form": "[La(C₆H₆O₇)(H₂O)₆]⁺", "spin": "singlet", "shape": "dodecahedral", "donors": {"carboxyl O (like atom 4) of C₆H₆O₇": 1, "carboxyl O (like atom 2) of C₆H₆O₇": 1, "H₂O": 6}, "the_ligands'_movable_protons_are_on": {"alcohol O": 1, "carboxyl O (like atom 4)": 1}, "free_energy_above_it_with_no_outer_waters_kJ_per_mol": {"ωB97M-V": -13.7, "PBE0-D3(BJ)": -18.7, "r²SCAN-D4": -11.4, "LC-ωPBE-D3(BJ)": -20.5}}, {"form": "[La(C₆H₆O₇)(H₂O)₅]⁺", "spin": "singlet", "shape": "dodecahedral", "donors": {"alcohol OH of C₆H₆O₇": 1, "carboxyl O (like atom 4) of C₆H₆O₇": 1, "carboxyl O (like atom 2) of C₆H₆O₇": 1, "H₂O": 5}, "the_ligands'_movable_protons_are_on": {"alcohol O, bound to the centre": 1, "carboxyl O (like atom 4)": 1}, "free_energy_above_it_with_no_outer_waters_kJ_per_mol": {"ωB97M-V": -15.9, "PBE0-D3(BJ)": -23.2, "r²SCAN-D4": -10.7, "LC-ωPBE-D3(BJ)": -29.5}}], "B3LYP-D4_harmonic_wavenumbers_cm⁻¹": "48i 32 42 46 54 63 68 77 86 91 100 101 104 107 110 122 122 130 134 136 148 158 159 173 176 177 182 188 196 204 210 222 228 236 238 251 256 267 278 284 287 308 326 341 346 375 379 386 387 389 405 416 422 450 467 474 488 549 561 640 659 683 694 734 770 844 848 853 885 899 924 963 968 1070 1078 1104 1182 1223 1262 1294 1346 1379 1392 1421 1441 1454 1466 1548 1557 1566 1570 1575 1578 1592 1601 1615 1745 3073 3090 3142 3180 3215 3426 3464 3636 3708 3737 3758 3758 3762 3803 3812 3812 3826 3836 3838 3841", "B3LYP-D4_atoms_Å": "La 0.000 0.000 0.000; O 4.713 2.977 1.122; C 3.435 2.386 1.323; C 3.569 1.230 2.363; C 2.302 0.388 2.477; O 2.053 -0.398 1.507; O 1.524 0.539 3.458; C 2.484 3.464 1.884; C 1.759 4.299 0.848; O 0.429 4.239 0.828; O 2.339 5.051 0.078; C 2.948 1.786 -0.022; O 1.708 1.841 -0.266; O 3.805 1.253 -0.761; H 3.829 1.676 3.333; H 4.391 0.581 2.030; H 3.096 4.153 2.485; H 1.763 3.006 2.565; O -2.646 -0.113 0.174; O -0.611 -1.027 2.450; O -0.940 -0.831 -2.343; O -1.018 2.146 -1.184; O -0.544 1.972 1.906; O 0.004 -2.660 0.000; O 1.991 -0.750 -1.628; H 5.182 2.421 0.474; H 0.074 3.467 1.351; H -3.081 0.733 0.370; H -2.994 -0.733 0.835; H 0.078 -0.570 2.990; H -1.460 -0.731 2.812; H -1.821 -0.501 -2.581; H -0.371 -0.606 -3.096; H -0.634 2.961 -0.819; H -1.979 2.272 -1.137; H -1.473 1.994 2.183; H -0.046 1.644 2.681; H -0.522 -3.094 -0.691; H -0.348 -2.995 0.840; H 2.342 -1.638 -1.460; H 2.740 -0.132 -1.460", "forms_compared_with_outer_waters": {"about": "Each is from its own search, and as DFT left it. Their free energies are by ωB97M-V and the learned potential's vibrations, and are unsure by about 10 kJ/mol. ", "forms": [{"form": "[La(C₆H₆O₇)(H₂O)₇]⁺", "spin": "singlet", "shape": "capped square antiprismatic", "donors": {"carboxyl O (like atom 4) of C₆H₆O₇": 1, "carboxyl O (like atom 2) of C₆H₆O₇": 1, "H₂O": 7}, "the_ligands'_movable_protons_are_on": {"alcohol O": 1, "carboxyl O (like atom 4)": 1}, "free_energy_kJ_per_mol": 0}, {"form": "[La(C₆H₆O₇)(H₂O)₆]⁺", "spin": "singlet", "shape": "dodecahedral", "donors": {"carboxyl O (like atom 4) of C₆H₆O₇": 1, "carboxyl O (like atom 2) of C₆H₆O₇": 1, "H₂O": 6}, "the_ligands'_movable_protons_are_on": {"alcohol O": 1, "carboxyl O (like atom 4)": 1}, "free_energy_kJ_per_mol": 5}]}, "its_clusters_with_outer_waters": [{"hydrogen_bonds_given_to_the_outer_waters": 11, "hydrogen_bonds_taken_from_them": 8, "ωB97M-V_charge_on_them_e": 0.27, "B3LYP-D4_bonds_to_the_centre_Å": {"carboxyl O (like atom 4) of C₆H₆O₇": [2.565], "carboxyl O (like atom 2) of C₆H₆O₇": [2.614], "H₂O": [2.646, 2.652, 2.682, 2.693, 2.726, 2.734, 2.805]}, "ωB97M-V_chemical_potential_less_that_with_no_outer_waters_kJ_per_mol": -5.5}], "the_first_cluster's_B3LYP-D4_atoms_Å": "La 0.000 0.000 0.000; O 5.105 2.614 0.551; C 3.821 2.126 0.921; C 3.997 0.874 1.835; C 2.683 0.148 2.102; O 2.222 -0.560 1.152; O 2.082 0.317 3.197; C 3.094 3.234 1.711; C 2.281 4.202 0.882; O 0.975 4.230 1.089; O 2.787 4.980 0.078; C 3.068 1.700 -0.366; O 1.808 1.849 -0.384; O 3.747 1.207 -1.291; H 4.457 1.207 2.775; H 4.682 0.186 1.319; H 3.866 3.819 2.233; H 2.455 2.789 2.478; O -2.503 -0.664 0.541; O -0.320 -0.922 2.545; O -1.317 -0.639 -2.260; O -1.462 2.100 -0.803; O -0.041 2.005 1.962; O 0.112 -2.647 -0.120; O 1.746 -0.593 -2.019; H 5.396 2.083 -0.212; H 0.616 3.382 1.517; H -3.141 -0.257 -0.076; H -2.765 -0.378 1.447; H 0.479 -0.533 2.976; H -1.116 -0.510 2.949; H -2.218 -0.245 -2.224; H -0.850 -0.177 -3.000; H -0.880 2.539 -1.474; H -1.856 2.828 -0.265; H -0.908 2.257 2.380; H 0.507 1.614 2.666; H -0.523 -3.018 -0.783; H -0.064 -3.112 0.735; H 2.077 -1.520 -1.940; H 2.532 -0.015 -1.887; O -2.423 2.836 2.879; H -2.641 3.372 2.079; H -2.386 3.460 3.642; O -2.717 4.151 0.504; H -3.576 4.353 0.102; H -2.133 4.934 0.320; O -0.280 -3.622 2.400; H -1.163 -3.988 2.562; H -0.354 -2.659 2.617; O 2.471 -3.160 -1.400; H 2.323 -3.861 -2.052; H 1.641 -3.125 -0.863; O -0.881 6.111 0.118; H -0.474 6.126 -0.773; H -0.220 5.596 0.624; O -2.784 0.175 3.131; H -3.454 -0.088 3.780; H -2.775 1.164 3.114; O 0.993 5.668 -1.975; H 1.403 6.253 -2.630; H 1.673 5.535 -1.274; O 0.474 2.990 -2.487; H 1.075 2.595 -1.812; H 0.642 3.959 -2.436; O -2.304 4.593 4.990; H -3.013 4.474 5.641; H -1.485 4.522 5.506; O -1.592 -3.338 -2.132; H -1.141 -3.805 -2.851; H -1.526 -2.378 -2.360; O -3.623 0.719 -1.642; H -2.952 1.417 -1.436; H -4.315 1.135 -2.176; O 0.330 0.640 -4.041; H 0.979 0.155 -3.482; H 0.351 1.548 -3.669"}, {"species": "[La(C₆H₅O₇)(H₂O)₆]", "spin": "singlet", "coordination_number": 9, "shape": "tricapped trigonal prismatic", "bonds_to_the_centre": [{"donor": "carboxyl O (like atom 4) of C₆H₅O₇", "B3LYP-D4_lengths_Å": [2.515, 2.57], "ωB97M-V_bond_orders": [0.33, 0.31]}, {"donor": "carboxyl O (like atom 2) of C₆H₅O₇", "B3LYP-D4_lengths_Å": [2.562], "ωB97M-V_bond_orders": [0.3]}, {"donor": "H₂O", "B3LYP-D4_lengths_Å": [2.654, 2.672, 2.68, 2.682, 2.705, 2.744], "ωB97M-V_bond_orders": [0.24, 0.24, 0.23, 0.23, 0.22, 0.21]}], "ωB97M-V_charges_e": {"La": 1.61, "C₆H₅O₇": -2.21, "H₂O, on average": 0.1}, "the_ligands'_movable_protons_are_on": {"alcohol O": 1}, "most_positive_proton": {"on": "O", "ωB97M-V_charge_e": 0.425, "B3LYP-D4_bond_length_Å": 0.97}, "ωB97M-V_levels_eV": {"highest filled": -9.665, "lowest empty": 0.408}, "ωB97M-V_dipole_D": 25.68, "ωB97M-V_SMD_solvation_energy_kJ_per_mol": -378.3, "B3LYP-D4_zero_point_energy_kJ_per_mol": 684.3, "symmetry_number": 1, "searched": {"relaxations by the learned potential": 1176, "constitutions ranked by DFT": 128, "forms that DFT began to relax": 22}, "other_forms": [{"form": "[La(C₆H₅O₇)(H₂O)₆]", "spin": "singlet", "shape": "tricapped trigonal prismatic", "donors": {"alcohol OH of C₆H₅O₇": 1, "carboxyl O (like atom 4) of C₆H₅O₇": 1, "carboxyl O (like atom 2) of C₆H₅O₇": 1, "H₂O": 6}, "the_ligands'_movable_protons_are_on": {"alcohol O, bound to the centre": 1}, "free_energy_above_it_with_no_outer_waters_kJ_per_mol": {"ωB97M-V": -7.8, "PBE0-D3(BJ)": -18.5, "r²SCAN-D4": -11.0, "LC-ωPBE-D3(BJ)": -17.9}}, {"form": "[La(C₆H₅O₇)(H₂O)₅]", "spin": "singlet", "shape": "dodecahedral", "donors": {"alcohol OH of C₆H₅O₇": 1, "carboxyl O (like atom 4) of C₆H₅O₇": 1, "carboxyl O (like atom 2) of C₆H₅O₇": 1, "H₂O": 5}, "the_ligands'_movable_protons_are_on": {"alcohol O, bound to the centre": 1}, "free_energy_above_it_with_no_outer_waters_kJ_per_mol": {"ωB97M-V": -8.1, "PBE0-D3(BJ)": -23.1, "r²SCAN-D4": -9.4, "LC-ωPBE-D3(BJ)": -23.6}}], "B3LYP-D4_harmonic_wavenumbers_cm⁻¹": "35i 29 50 54 64 71 78 82 87 95 97 99 118 122 129 140 140 147 153 155 181 186 190 197 203 213 217 222 228 230 237 240 251 263 268 268 284 303 313 344 349 352 358 368 376 392 395 416 452 478 480 539 577 579 661 672 729 741 785 797 817 844 924 936 966 976 1063 1085 1109 1197 1251 1300 1318 1365 1411 1417 1432 1443 1448 1542 1558 1566 1568 1574 1580 1588 1598 1603 3049 3052 3124 3127 3352 3359 3611 3730 3759 3760 3761 3812 3812 3819 3839 3840 3842", "B3LYP-D4_atoms_Å": "La 0.000 0.000 0.000; O 4.067 -1.976 3.103; C 2.865 -1.347 2.632; C 1.681 -2.060 3.339; C 0.275 -1.819 2.814; O 0.094 -1.970 1.559; O -0.653 -1.533 3.611; C 3.027 0.133 3.022; C 2.082 1.146 2.390; O 2.562 2.251 2.020; O 0.849 0.852 2.271; C 2.804 -1.554 1.087; O 2.473 -0.568 0.359; O 3.084 -2.692 0.650; H 1.855 -3.144 3.229; H 1.730 -1.822 4.410; H 2.913 0.213 4.117; H 4.055 0.435 2.781; O 1.380 2.243 -0.451; O -2.047 0.003 1.767; O -1.671 2.026 -0.546; O -2.133 -1.182 -1.048; O 0.074 0.412 -2.647; O 0.838 -2.226 -1.369; H 4.109 -2.856 2.693; H 0.853 3.022 -0.686; H 1.808 2.457 0.416; H -2.231 0.877 2.142; H -1.705 -0.541 2.520; H -1.461 2.854 -0.087; H -2.601 1.851 -0.332; H -1.969 -1.750 -1.817; H -2.623 -1.739 -0.422; H 0.062 -0.419 -3.148; H -0.651 0.942 -3.014; H 0.204 -2.959 -1.345; H 1.614 -2.546 -0.865", "forms_compared_with_outer_waters": {"about": "Each is from its own search, and as DFT left it. Their free energies are by ωB97M-V and the learned potential's vibrations, and are unsure by about 10 kJ/mol. ", "forms": [{"form": "[La(C₆H₅O₇)(H₂O)₆]", "spin": "singlet", "shape": "capped square antiprismatic", "donors": {"carboxyl O (like atom 4) of C₆H₅O₇": 2, "carboxyl O (like atom 2) of C₆H₅O₇": 1, "H₂O": 6}, "the_ligands'_movable_protons_are_on": {"alcohol O": 1}, "free_energy_kJ_per_mol": 0}, {"form": "[La(C₆H₅O₇)(H₂O)₆]", "spin": "singlet", "shape": "capped square antiprismatic", "donors": {"alcohol OH of C₆H₅O₇": 1, "carboxyl O (like atom 4) of C₆H₅O₇": 1, "carboxyl O (like atom 2) of C₆H₅O₇": 1, "H₂O": 6}, "the_ligands'_movable_protons_are_on": {"alcohol O, bound to the centre": 1}, "free_energy_kJ_per_mol": 4}]}, "its_clusters_with_outer_waters": [{"hydrogen_bonds_given_to_the_outer_waters": 9, "hydrogen_bonds_taken_from_them": 11, "ωB97M-V_charge_on_them_e": -0.06, "B3LYP-D4_bonds_to_the_centre_Å": {"carboxyl O (like atom 2) of C₆H₅O₇": [2.586], "carboxyl O (like atom 4) of C₆H₅O₇": [2.599, 2.6], "H₂O": [2.637, 2.675, 2.677, 2.712, 2.723, 2.734]}, "ωB97M-V_chemical_potential_less_that_with_no_outer_waters_kJ_per_mol": -26.0}], "the_first_cluster's_B3LYP-D4_atoms_Å": "La 0.000 0.000 0.000; O 4.145 -0.539 3.671; C 2.884 -0.372 3.007; C 1.946 -1.480 3.558; C 0.678 -1.823 2.801; O 0.756 -1.953 1.538; O -0.389 -2.034 3.441; C 2.452 1.053 3.376; C 1.173 1.628 2.797; O 1.095 2.884 2.705; O 0.228 0.854 2.445; C 3.145 -0.546 1.480; O 2.494 0.168 0.660; O 4.020 -1.385 1.165; H 2.535 -2.413 3.558; H 1.708 -1.243 4.603; H 2.336 1.093 4.473; H 3.272 1.740 3.124; O 0.951 2.495 -0.168; O -2.010 -1.158 1.406; O -2.038 1.727 0.167; O -1.928 -0.937 -1.697; O 0.345 0.994 -2.511; O 1.005 -1.895 -1.534; H 4.617 -1.238 3.183; H 0.450 3.236 -0.575; H 1.166 2.819 0.725; H -2.743 -0.564 1.688; H -1.593 -1.519 2.225; H -1.756 2.521 0.690; H -2.814 1.383 0.659; H -2.676 -0.324 -1.765; H -2.296 -1.771 -1.303; H 0.154 0.300 -3.176; H -0.384 1.651 -2.602; H 0.776 -1.829 -2.481; H 1.970 -2.142 -1.471; O -3.823 0.767 2.052; H -4.749 0.669 2.317; H -3.310 1.059 2.855; O -0.358 -1.295 -3.888; H -0.686 -1.563 -4.759; H -1.131 -1.282 -3.276; O -2.046 1.450 3.931; H -1.284 1.344 3.317; H -1.884 0.742 4.598; O -1.231 -0.621 5.594; H -1.892 -1.175 6.035; H -0.868 -1.186 4.864; O -0.566 4.703 -0.979; H -0.942 4.607 -0.079; H -1.149 4.164 -1.555; O 3.575 -2.588 -1.256; H 4.023 -2.073 -1.966; H 3.802 -2.123 -0.414; O -1.862 2.660 -2.374; H -2.128 2.268 -1.506; H -2.634 2.594 -2.955; O 4.593 -0.910 -3.231; H 4.189 -1.113 -4.089; H 4.031 -0.188 -2.843; O 3.125 0.961 -1.942; H 3.025 0.631 -1.020; H 2.198 1.074 -2.239; O -2.713 -3.149 -0.329; H -2.619 -2.514 0.421; H -1.838 -3.606 -0.317; O -0.087 -4.026 -0.109; H 0.272 -3.447 -0.816; H 0.105 -3.469 0.677; O -1.225 3.883 1.651; H -1.847 4.135 2.350; H -0.418 3.531 2.114"}], "run_times": ["a search by a learned potential (OrbMol-v2, with a cheap continuum), with single points and forces by B3LYP-D4 in C-PCM water in PySCF, 3 runs (43 to 44 atoms): 1,850 to 2,244 s each on 16 vCPUs (AMD EPYC, Intel Xeon).", "relaxation of the likeliest forms by B3LYP-D4 in C-PCM water, in PySCF, 6 runs (37 to 44 atoms): 1,630 to 4,866 s each on 16 vCPUs (AMD EPYC, Intel Xeon).", "a search by a learned potential (OrbMol-v2, with a cheap continuum and a closed-shell stand-in for the centre), with single points and forces by B3LYP-D4 in C-PCM water in PySCF, 3 runs (40 to 44 atoms): 1,866 to 4,596 s each on 16 vCPUs (AMD EPYC, Intel Xeon).", "a search by a learned potential (OrbMol-v2, with a cheap continuum), with single points by B3LYP-D4 in C-PCM water in PySCF (3 atoms): 18 s on 8 vCPUs (AMD EPYC).", "relaxation of the likeliest forms by B3LYP-D4 in C-PCM water, in PySCF (3 atoms): 17 s on 4 vCPUs (AMD EPYC).", "vibrations by B3LYP-D4 in C-PCM water, in PySCF (3 atoms): 5 s on 4 vCPUs (AMD EPYC).", "def2-TZVPD single points in PySCF, in four functionals in SMD water, and in ωB97M-V also in C-PCM and a vacuum (3 atoms): 11 s on 4 vCPUs (AMD EPYC).", "def2-TZVPD single points in PySCF, in four functionals in SMD water, and in ωB97M-V also in C-PCM and a vacuum, 15 runs (34 to 41 atoms): 849 to 2,819 s each on 16 vCPUs (AMD EPYC, Intel Xeon).", "vibrations by B3LYP-D4 in C-PCM water, in PySCF, 8 runs (34 to 41 atoms): 881 to 2,912 s each on 32 vCPUs (AMD EPYC, Intel Xeon).", "a search of outer waters by a learned potential (OrbMol-v2, with a cheap continuum), 4 runs (73 to 77 atoms): 1,474 to 3,009 s each on 32 vCPUs (AMD EPYC).", "relaxation with outer waters by B3LYP-D4 in C-PCM water, in PySCF, 8 runs (73 to 77 atoms): 1,254 to 6,108 s each on 32 vCPUs (AMD EPYC, Intel Xeon).", "a search of outer waters by a learned potential (OrbMol-v2, with a cheap continuum), with a closed-shell stand-in for the centre, 4 runs (73 to 77 atoms): 1,812 to 3,684 s each on 32 vCPUs (AMD EPYC, Intel Xeon).", "def2-TZVPD single points in PySCF, in three functionals in SMD water, 4 runs (73 to 77 atoms): 1,480 to 1,560 s each on 60 vCPUs (AMD EPYC, Intel Xeon).", "vibrations with outer waters by B3LYP-D4 in C-PCM water, in PySCF, 13 runs (73 to 77 atoms): 2,660 to 9,746 s each on 32 vCPUs (AMD EPYC, Intel Xeon).", "def2-TZVPD single points in PySCF, in four functionals in SMD water, and in ωB97M-V also in C-PCM and a vacuum, 2 runs (31 atoms): 1,252 to 1,450 s each on 8 vCPUs (AMD EPYC)."]}